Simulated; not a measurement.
{"formula": "Ca2CoIrO6", "space_group": "P2_1/c", "property": "surface energy and band edges", "of": {"face": "(1 0 -1)", "terminations": ["O, with O at 0.57 Å, O at 1.05 Å and Ca at 1.49 Å beneath it as cut", "O, with O at 0.56 Å, O at 1.07 Å and CaCoIr at 1.54 Å beneath it as cut"]}, "method": {"name": "r²SCAN+U (U = 2.3 eV on Co) on a slab", "program": "dft"}, "notes": ["The cut isn't flat, but goes round some atoms.", "The cut breaks 18.7 Ca–O (2.30 to 2.65 Å) and 9.3 Co–O (2.07 to 2.09 Å) bonds per nm², for the two new faces together.", "The slab's two sides differ, so its energy and stress are their means, and any pair of numbers is in the order of the terminations.", "In the slab, the orbitals that have a U started from the crystal's own filling. The free atoms were slightly shaken. The outer ions' other fillings weren't searched, and one may lie lower.", "The slab is bare and stoichiometric. A learned potential (PET-OMat) chose its cut and starting positions, from which r²SCAN+U relaxed it.", "The values leave out spin–orbit coupling.", "The remaining notes are on the crystal's structure and ground state.", "With spin–orbit coupling a gap in r²SCAN+U is usually too narrow, so it needn't be nearer the real one than the gap without.", "The magnetic orders were compared without spin–orbit coupling, which is strong on Ir, and can change which is lowest.", "r²SCAN+U can choose the wrong magnetic order, or give one to a crystal that really has none."], "caution": "Some of these results are doubtful; see the notes after them.", "values": {"mean_surface_energy_J_per_m2": null, "ionisation_energy_eV": null, "electron_affinity_eV": null}, "structure": {"cell": {"a": 5.358, "b": 5.574, "c": 9.347, "beta": 124.7}, "sites": [["Ca", "4e", 0.2328, 0.0605, 0.7482], ["Co", "2a", 0, 0, 0], ["Ir", "2d", 0.5, 0, 0.5], ["O", "4e", 0.1616, 0.1919, 0.4542], ["O", "4e", 0.2612, 0.7111, 0.4482], ["O", "4e", 0.3517, 0.0298, 0.2575]], "relaxed_in": "r²SCAN+U (U = 2.3 eV on Co)", "starting_structure": "a calculated one from the Materials Project", "slab": {"atoms": 80, "thickness_A": 10.7, "surface_cell": {"a": 9.49, "b": 9.49, "gamma": 108.1}}}, "ground_state": {"method": "r²SCAN+U", "program": "dft", "energy_above_hull_meV_per_atom": 7, "magnetic_order": "antiferromagnetic"}, "notes_on_the_results": {"notes": ["The slab, or the cell that it's set against, may not have kept the crystal's state of spins and orbitals, since the slab has under a quarter of that cell's gap. So its figures are unreliable, and none is given as a value.", "The remaining notes are on the crystal's structure and ground state.", "In its magnetic order, a distortion shifts atoms by up to 0.02 Å, which is averaged out in the structure that is given.", "The ground state's band edges weren't searched for again with spin–orbit coupling, so its gap with that may be too wide.", "The crystal has moments on Ir, which has no U, and in our tests on such compounds the gap in r²SCAN+U was typically a third of HSE06's."], "on_the_method": {"known_error": "None applies, since it gives no value."}}, "run_times": {"this_property": ["The learned potential PET-OMat, first guess at the structure, which DFT may not use (40 atoms): 10 s on 4 vCPUs (AMD EPYC).", "The learned potential PET-OMat, screening and relaxations of candidate slabs, 4 runs: from 1.9 min (at most 96 atoms, 1 face) to 11 min (at most 200 atoms, 9 faces) on 16 vCPUs (AMD EPYC), summing to 19 min.", "r²SCAN+U relaxation in a fixed cell, 13 runs (spin-polarised): from 4.0 min (40 atoms, 63 k-points, 5 steps) to 28 min (80 atoms, 9 k-points, cell with vacuum, 15 steps) on 16 vCPUs (Intel Xeon), summing to 2.5 h.", "r²SCAN+U relaxation in a fixed cell, 2 runs (spin-polarised): 10 min (40 atoms, 441 k-points, 6 steps) and 19 min (120 atoms, 25 k-points, cell with vacuum, 8 steps) on 32 vCPUs (Intel Xeon).", "r²SCAN+U single point, 19 runs (spin-polarised): from 72 s (40 atoms, 63 k-points) to 17 min (120 atoms, 16 k-points, cell with vacuum) on 16 vCPUs (Intel Xeon), summing to 1.9 h.", "r²SCAN+U single point, 2 runs (120 atoms, 49 k-points, spin-polarised, cell with vacuum): 9.0 to 38 min each on 32 vCPUs (Intel Xeon).", "r²SCAN+U single point with band energies, 5 runs (spin-polarised): from 43 s (40 atoms, 16 k-points, bands at 1 k-point) to 25 min (120 atoms, 16 k-points, bands at 20 k-points, cell with vacuum) on 16 vCPUs (Intel Xeon), summing to 62 min.", "HSE06 single point with band energies (40 atoms, 16 k-points, bands at 1 k-point, spin-polarised): 3.4 min on 32 vCPUs (Intel Xeon).", "HSE06 single point, with its SCF unconverged, 4 runs (80 atoms, spin-polarised, cell with vacuum): from 16 min to 43 min (both of those: 9 k-points) on 32 vCPUs (Intel Xeon), summing to 1.8 h.", "HSE06 single point, 2 runs (80 atoms, 4 k-points, spin-polarised, cell with vacuum): 3.8 to 3.9 h each on 32 vCPUs (Intel Xeon).", "HSE06 single point, unfinished, 2 runs (80 atoms, 9 k-points, spin-polarised, cell with vacuum): 6.3 to 8.3 h each on 32 vCPUs (Intel Xeon).", "Together these used 906 vCPU-hours.", "These runs were for 6 cuts of its faces together."]}}